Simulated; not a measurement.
{"formula": "FeC4PH12Br4", "space_group": "F-43m", "property": "relaxed structure and formation energy", "method": {"name": "r²SCAN+rVV10", "program": "dft", "known_error": "On molecular and organic crystals with hydrogen in our tests, none with a Hubbard U, it put 14 formation energies 0.1 eV per atom below their measured enthalpies, and made volumes 5% too small, on average. Its competing phases and elements may have used any of our builds. Put on one zero, their energies agreed within 0.13 meV per atom in nine of ten, but about one magnetic run in fifty ended in another state."}, "notes": ["A learned potential took the relaxation's first steps, and DFT finished it. No distortion of lower symmetry was looked for, except any that an order of spins or orbitals brings, so the crystal may be unstable against one.", "The hull is built from a list of measured and predicted phases of these elements, in the same method. Most of those were relaxed by a learned potential and then loosely by DFT, which in a few left the potential's cell as it was.", "In our tests the cohesive energies of 22 transition metals missed by 0.4 eV per atom on average, and a compound carries its elements' errors in proportion.", "The formation energy leaves out zero-point energy, which matters with so much hydrogen.", "The cohesive energy is relative to free atoms, and not to free molecules.", "Our list of phases has no other structure of this formula, so none was compared.", "Its gap is called direct or indirect in the zone of the magnetic cell, which is twice as large as the crystal's primitive cell and folds its bands.", "Without a U, the gap in r²SCAN+rVV10 of a compound with moments on an open d shell can be several times too narrow.", "r²SCAN+rVV10 can choose the wrong magnetic order, or give one to a crystal that really has none."], "structure": {"cell": {"a": 10.947}, "sites": [["Fe", "4a", 0, 0, 0], ["C", "16e", 0.4058, 0.4058, 0.4058], ["P", "4b", 0.5, 0.5, 0.5], ["H", "48h", 0.1515, 0.1515, 0.4638], ["Br", "16e", 0.8763, 0.8763, 0.8763]], "relaxed_in": "r²SCAN+rVV10", "before_relaxation": {"source": "a calculated one from the Materials Project", "space_group": "F-43m", "cell": {"a": 11.83}, "sites": [["Fe", "4a", 0, 0, 0], ["C", "16e", 0.4124, 0.4124, 0.4124], ["P", "4b", 0.5, 0.5, 0.5], ["H", "48h", 0.1411, 0.1411, 0.4664], ["Br", "16e", 0.8846, 0.8846, 0.8846]]}}, "values": {"formation_energy_eV_per_atom": -0.397, "energy_above_hull_meV_per_atom": 0, "cohesive_energy_eV_per_atom": 3.73, "band_gap_eV": 1.95, "gap_is_direct": false, "least_direct_gap_eV": 1.98, "density_g_per_cm3": 2.36, "volume_Å3_per_atom": 14.91, "magnetic_order": "antiferromagnetic", "kind_of_order_is_decided_in_this_method": true, "net_moment_μB_per_formula_unit": 0.0, "dimensions_of_bonding": 0, "is_polar": false, "nearest_neighbours_Å": {"C–H": 1.09, "C–P": 1.79, "Fe–Br": 2.34}, "neighbours": {"Fe": "4 Br at 2.34 Å [FeBr₄ tetrahedron]", "C": "3 H at 1.09 Å and 1 P at 1.79 Å", "P": "4 C at 1.79 Å", "H": "1 C at 1.09 Å", "Br": "1 Fe at 2.34 Å"}, "lowest_mixture_of_other_formulas": [{"formula": "C4H12PBr", "space_group": "P6_3mc", "share_of_atoms": 0.818, "formation_energy_eV_per_atom": -0.288}, {"formula": "FeBr3", "space_group": "R-3", "share_of_atoms": 0.182, "formation_energy_eV_per_atom": -0.678, "structure_is_from": "the Materials Project"}], "energy_above_that_mixture_meV_per_atom": -38}, "notes_on_the_results": {"notes": ["The strongest bonds, judged by their lengths, form separate C₄H₁₂P and FeBr₄ groups, and the shortest contact between those is H–Br at 3.03 Å. Between atoms other than H it is Br–Br at 3.91 Å.", "The formation energy is relative to ferromagnetic bcc Fe, graphite, black P (measured enthalpies usually start from red P or else from white P, which lies higher), H₂ molecules and solid Br₂."]}, "run_times": {"relaxation_and_ground_state": ["r²SCAN+rVV10 single point, 5 runs (22 atoms): from 7 s (3×3×3 k-mesh, light settings) to 16 s (4×4×4 k-mesh, spin-polarised, light settings) on 4 vCPUs (AMD EPYC), summing to 59 s.", "r²SCAN+rVV10 single point, 5 runs (44 atoms, 32 k-points, spin-polarised, light settings): 8 to 16 s each on 16 vCPUs (AMD EPYC), summing to 58 s.", "r²SCAN+rVV10 relaxation, 4 runs (spin-polarised): from 10 s (22 atoms, 5×5×5 k-mesh, 2 steps) to 33 s (44 atoms, 64 k-points, 5 steps) on 16 vCPUs (AMD EPYC), summing to 71 s.", "r²SCAN+rVV10 single point with band energies, 2 runs (44 atoms, 64 k-points, spin-polarised): 28 s (bands at 14 k-points) and 35 s (bands at 29 k-points) on 16 vCPUs (AMD EPYC).", "Together these used 55 vCPU-minutes."]}}